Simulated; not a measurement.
{"formula": "LaGaO3", "space_group": "Pnma", "property": "the gap and the moments in HISS, a hybrid with two range separations", "method": {"name": "a middle-range hybrid, starting from the crystal as relaxed in r²SCAN", "program": "dft", "run_in": "HISS", "in_general": "HISS has exact exchange only at middle range (Lucero et al., 2012). Spin–orbit coupling and zero-point motion are left out. Allowing for those, in our tests it usually beat HSE06 in main-group semiconductors above 1.5 eV (tetrahedral ones mostly within 0.3), copper and silver halides, and wide-gap ionic crystals, though there it stays too narrow. Narrower gaps were too wide, and transition-metal oxides' by up to 3 eV. The DFT code gives the levels and the moments, and our own scripts find the band edges among them.", "caveats": ["The authors of HISS fitted its three parameters partly to the band gaps of a small set of solids, and this crystal may have been among them."]}, "notes": ["The DFT code calculated the crystal as relaxed in r²SCAN, with no atom moved, in HISS, which has exact exchange only at middle range, on PBE: at most 36%, where two electrons are 0.8 Å apart, and none where they meet or are far apart."], "values": {"band_gap_by_HISS_in_eV": 6.47, "excess_of_the_least_direct_gap_over_the_band_gap_by_HISS_in_eV": 0.03}, "structure": {"cell": {"a": 5.501, "b": 7.782, "c": 5.522}, "sites": [["La", "4c", 0.0203, 0.25, 0.4947], ["Ga", "4a", 0, 0, 0], ["O", "4c", -0.0086, 0.25, 0.9307], ["O", "8d", 0.2261, 0.5371, 0.7267]], "relaxed_in": "r²SCAN", "starting_structure": "a measured one from the Crystallography Open Database"}, "notes_on_the_results": {"notes": ["Band gap (HISS): 6.47 eV, indirect, from the zone-boundary point k = (0.5, 0, 0.5) to Γ. The least direct gap is 6.49 eV, at Γ. r²SCAN's own gap is 4.39 eV, and its least direct gap is 4.51 eV. Here k is in the reciprocal axes of the conventional cell."]}, "run_times": {"this_calculation": ["HISS single point with band energies (20 atoms, 24 k-points, bands at 5 k-points): 2.1 min on 16 vCPUs (Intel Xeon)."]}}